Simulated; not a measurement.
{"formula": "Ba4Ga6O12S", "space_group": "I-43m", "property": "band gap under pressure", "method": {"name": "r²SCAN, from cells of slightly less and more volume with the shape and atoms relaxed, at 0 K", "program": "dft", "known_error": "In our tests of r²SCAN on nine mostly stiff crystals without moments, the gap's dE/d ln V was on average 1.0 eV from the measured one and its dE/dP 7 meV per GPa, though a soft crystal's error per GPa can be many times that."}, "notes": ["The remaining notes are on the crystal's structure and ground state.", "The gap in r²SCAN is typically 20 to 30% too narrow, by our tests."], "caution": "Some of these results are doubtful; see the notes after them.", "structure": {"cell": {"a": 9.729}, "sites": [["Ba", "8c", 0.1849, 0.1849, 0.1849], ["Ga", "12d", 0.25, 0.5, 0], ["O", "24g", 0.1577, 0.1577, 0.4543], ["S", "2a", 0, 0, 0]], "relaxed_in": "r²SCAN", "starting_structure": "a calculated one from the Open Quantum Materials Database"}, "values": {"gap_slope_with_pressure_meV_per_GPa": null, "gap_slope_with_log_volume_eV": null, "least_direct_gap_slope_with_log_volume_eV": null, "hydrostatic_bulk_modulus_GPa": 77.9}, "ground_state": {"method": "r²SCAN", "program": "dft", "energy_above_hull_meV_per_atom": 40, "band_gap_eV": 2.76, "magnetic_order": "none"}, "notes_on_the_results": {"notes": ["With 2% less and more volume (steps of 0.02 in ln V), and the shape and atoms relaxed, the pressure changes by +1.61 and −1.50 GPa, which is a bulk modulus of 77.9 GPa.", "The r²SCAN gap changes by +71 meV when squeezed and by −85 meV when stretched. Those make no single slope. The squeezed side alone gives a dE/d ln V of −3.57 eV and the stretched side −4.26, and neither counts as a result.", "The least direct gap changes by +72 meV when squeezed and by −86 meV when stretched. Those make no single slope. The squeezed side alone gives a dE/d ln V of −3.62 eV and the stretched side −4.29, and neither counts as a result."]}, "run_times": {"this_property": ["r²SCAN relaxation in a fixed cell, 3 runs (23 atoms, 5×5×5 k-mesh): from 14 s (1 step) to 19 s (4 steps) on 16 vCPUs (AMD EPYC), summing to 50 s.", "r²SCAN single point with band energies, 3 runs (23 atoms, 3×3×3 k-mesh, bands at 9 k-points): 20 to 22 s each on 4 vCPUs (AMD EPYC), summing to 63 s.", "Together these used 18 vCPU-minutes."]}}